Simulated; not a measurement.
{"formula": "K8Sb2Se", "space_group": "Immm", "property": "relaxed structure and formation energy", "method": {"name": "r²SCAN+rVV10", "program": "dft"}, "notes": ["A learned potential took the relaxation's first steps, and DFT finished it. No distortion of lower symmetry was looked for, except any that an order of spins or orbitals brings, so the crystal may be unstable against one.", "The values with spin–orbit coupling rest on a further run, with no atom moved. All the others leave it out.", "The hull is built from a list of measured and predicted phases of these elements, in the same method. Most of those were relaxed by a learned potential and then loosely by DFT, which in a few left the potential's cell as it was.", "A label such as K1 counts that element's sites, in the structure's order.", "The formation energy is relative to bcc K, rhombohedral Sb and trigonal Se.", "Our list of phases has no other structure of this formula, so none was compared.", "Without spin–orbit coupling, a narrow gap in r²SCAN+rVV10 of a compound of Sb, Te, Hg or Tl can be too wide as well as too narrow."], "structure": {"cell": {"a": 5.894, "b": 7.898, "c": 17.799}, "sites": [["K", "4g", 0, 0.2608, 0], ["K", "4i", 0, 0, 0.1972], ["K", "8l", 0, 0.2446, 0.3565], ["Sb", "4j", 0.5, 0, 0.3234], ["Se", "2b", 0, 0.5, 0.5]], "relaxed_in": "r²SCAN+rVV10", "before_relaxation": {"source": "a calculated one from the Alexandria database", "space_group": "Immm", "cell": {"a": 5.982, "b": 8, "c": 18.225}, "sites": [["K", "4g", 0, 0.2596, 0], ["K", "4i", 0, 0, 0.2], ["K", "8l", 0, 0.2448, 0.3588], ["Sb", "4j", 0.5, 0, 0.3242], ["Se", "2b", 0, 0.5, 0.5]]}}, "values": {"formation_energy_eV_per_atom": -0.737, "energy_above_hull_meV_per_atom": 16, "cohesive_energy_eV_per_atom": 2.16, "band_gap_eV": 0.92, "gap_is_direct": false, "least_direct_gap_eV": 0.95, "density_g_per_cm3": 2.55, "volume_Å3_per_atom": 37.66, "magnetic_order": "none", "formation_energy_with_spin_orbit_eV_per_atom": -0.737, "band_gap_with_spin_orbit_eV": 0.82, "least_direct_gap_with_spin_orbit_eV": 0.88, "dimensions_of_bonding": 3, "is_polar": false, "nearest_neighbours_Å": {"K–Se": 3.25, "K–K": 3.43, "K–Sb": 3.57}, "neighbours": {"K1": "2 Se at 3.60 Å, 2 Sb at 3.67 Å and 8 K at 3.78 to 4.12 Å", "K2": "8 K (2 at 3.43, 4 at 3.70 and 2 at 4.07 Å) and 4 Sb (2 at 3.71 and 2 at 3.97 Å)", "K3": "1 Se at 3.25 Å, 3 K (1 at 3.43 and 2 at 3.70 Å) and 3 Sb (2 at 3.57 and 1 at 3.78 Å)", "Sb": "12 K at 3.57 to 3.97 Å [anticuboctahedron]", "Se": "8 K (4 at 3.25 and 4 at 3.60 Å)"}, "lowest_mixture_of_other_formulas": [{"formula": "K3Sb", "space_group": "P6_3/mmc", "share_of_atoms": 0.727, "formation_energy_eV_per_atom": -0.551, "structure_is_from": "the Materials Project"}, {"formula": "K2Se", "space_group": "Fm-3m", "share_of_atoms": 0.273, "formation_energy_eV_per_atom": -1.292, "structure_is_from": "the Materials Project"}], "energy_above_that_mixture_meV_per_atom": 16}, "notes_on_the_results": {"notes": ["No moments survive from a start with parallel spins.", "The band gap is indirect, from the zone-boundary point k = (0, 0, 1) to Γ. The least direct gap lies at Γ. Here k is in the reciprocal axes of the conventional cell."], "on_the_method": {"known_error": "On compounds with a large volume per atom in our tests, it missed measured formation enthalpies by 0.06 eV per atom and volumes by 1.7% on average. Its competing phases and elements may have used any of our builds. Put on one zero, their energies agreed within 0.13 meV per atom in nine of ten, but about one magnetic run in fifty ended in another state."}}, "run_times": {"relaxation_and_ground_state": ["The learned potential PET-MAD, first guess at the structure, which DFT may not use (11 atoms): 11 s on 4 vCPUs (Intel Xeon).", "r²SCAN+rVV10 single point, 2 runs (11 atoms): 11 s (36 k-points) and 21 s (24 k-points, spin-polarised) on 4 vCPUs (Intel Xeon).", "r²SCAN+rVV10 relaxation, 2 runs (11 atoms): 10 s (120 k-points, 2 steps) and 12 s (48 k-points, 6 steps) on 16 vCPUs (AMD EPYC).", "r²SCAN+rVV10 single point with band energies (11 atoms, 64 k-points, bands at 78 k-points): 8 s on 16 vCPUs (AMD EPYC).", "r²SCAN+rVV10 single point with band energies (11 atoms, 64 k-points, bands at 8 k-points): 14 s on 4 vCPUs (Intel Xeon).", "r²SCAN+rVV10+SOC single point with band energies (11 atoms, 36 k-points, bands at 10 k-points): 9 s on 16 vCPUs (AMD EPYC).", "Together these used 14 vCPU-minutes."]}}